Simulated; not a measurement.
{"material": "amorphous Al₃₉Hf₃₄Ti₂₇ oxide", "family": "amorphous high-κ oxides", "design": {"base": "Al", "second": "Hf", "second_percent": 34, "third": "Ti", "third_percent": 27, "fourth": null, "fourth_percent": 0, "nitrogen": 0}, "nominal_atomic_percent": {"Al": 13.9, "Hf": 12.12, "O": 64.35, "Ti": 9.63}, "method": "One cell of this glass, which learned potentials quenched from the melt and DFT then relaxed. One cell's values scatter about the glass's. Springs kept the hot anions from pairing. So fast a quench leaves more disorder than a real glass has, and the composition may really crystallise or unmix. VASP then calculated the cells in r²SCAN+rVV10 at one k-point, without spin. A cell counts as relaxed if no force is over 0.15 eV/Å. A learned potential proposes how the ions follow a strain or a field, and directions in which it slides are pinned. That can leave one cell's modulus a fifth too high. The moduli are Voigt's averages, an upper bound. Neighbours are counted within 1.32 times the cation's usual distance to its three nearest anions, and their means are over the cations. The mean bond length averages each kind of bond's median. The formation energy is from the elements' crystals and molecules, whose runs had their own cutoff and k-meshes, with no correction. The electrons' responses are plain r²SCAN's. The spectrum is of independent electrons on a finer mesh, with the empty bands raised by HSE06's shift. Tauc's line is fitted where α is 30,000 to 200,000 per cm, and no gap is given where it ends well below the cells' lowest transitions. The index is at 633 nm, from ε∞ in a finite field, with that spectrum's dispersion.", "check_against_measurements": {"summary": "Against measurements on dense films and bulk glasses of oxides and oxynitrides, this method's mean error, and its root-mean-square error in a change, were: density 1% low and 5% (45 cases); Young's modulus 18% low and 21% (29 cases); index 1% high and 3% (34 cases); dielectric constant κ 3% low and 37% (76 cases); Tauc gap 13% low and 23% (31 cases, and 1 with no value). Over amorphous materials of all sorts, they were 1% high and 2% for 50 bond lengths, and 1% high and 13% for 53 coordination numbers. No formation energy or thermal conductivity was compared.", "properties": {"density": {"bar": "met", "least_change_taken_as_resolved": "12%"}, "Young's modulus": {"bar": "missed, with an error in a change of 21% (23% among films), against a bar of 11% and 64% for predicting no change", "least_change_taken_as_resolved": "26%"}, "refractive index": {"bar": "missed, with an error in a change of 4.1% among films, against a bar of 3.5% and 19% for predicting no change", "least_change_taken_as_resolved": "7%"}, "dielectric constant κ": {"bar": "missed, with an error in a change of 37% (45% among films), against a bar of 15% and 90% for predicting no change", "least_change_taken_as_resolved": "57%"}, "Tauc gap": {"bar": "missed, with an error in a change of 23%, against a bar of 9% and 39% for predicting no change", "least_change_taken_as_resolved": "26%"}, "mean bond length": {"bar": "missed, with an error in a change of 2.7% among films, against a bar of 2% and 22% for predicting no change", "least_change_taken_as_resolved": "4%"}, "mean coordination number": {"bar": "missed, with an error in a change of 13% (15% among films), against a bar of 10% and 69% for predicting no change", "least_change_taken_as_resolved": "17%"}}}, "atoms_in_the_cell": {"Al": 14, "Hf": 12, "O": 65, "Ti": 10}, "density_g_per_cm3": 5.943, "youngs_modulus_gpa": 168.291, "mean_coordination": 5.583, "mean_bond_length_angstrom": 1.972, "formation_energy_ev_per_atom": -3.42, "static_dielectric_constant": 17.977, "refractive_index": 2.071, "tauc_gap_ev": 4.177, "bulk_modulus_gpa": 157.246, "shear_modulus_gpa": 63.668, "electronic_dielectric_constant": 4.135, "hse06_gap_between_levels_at_gamma_ev": 4.032, "failures": [], "structure_from_the_learned_potential": {"cubic_cell_side_angstrom": 10.423, "positions_angstrom": {"Al": [[5.376, 2.411, 0.738], [9.283, 5.168, 8.213], [2.9, 6.291, 6.679], [3.412, 5.724, 0.765], [0.448, 6.842, 0.335], [4.926, 4.37, 2.985], [8.434, 0.746, 3.122], [2.71, 9.85, 1.709], [0.477, 2.287, 7.338], [4.816, 4.273, 6.339], [3.951, 2.704, 8.335], [1.778, 9.496, 6.89], [0.374, 8.206, 3.042], [2.96, 5.64, 4.095]], "Hf": [[7.957, 8.248, 3.869], [9.047, 10.168, 7.102], [0.103, 6.876, 6.271], [9.71, 10.053, 0.53], [1.685, 4.678, 8.847], [1.947, 0.672, 9.472], [8.602, 2.659, 10.413], [5.871, 10.384, 8.944], [5.993, 4.952, 9.588], [5.96, 7.662, 6.731], [7.987, 7.812, 9.305], [2.572, 2.974, 1.775]], "O": [[8.489, 1.124, 1.369], [5.622, 3.658, 7.955], [6.412, 7.75, 2.404], [2.735, 1.164, 0.944], [4.277, 6.229, 9.617], [1.54, 6.503, 7.797], [9.957, 7.631, 4.475], [4.805, 8.627, 8.24], [1.891, 9.061, 3.126], [3.239, 4.648, 7.526], [10.383, 5.509, 9.728], [5.189, 5.388, 1.312], [8.454, 6.29, 2.989], [6.783, 3.414, 0.544], [9.151, 4.146, 1.215], [2.204, 6.995, 0.178], [2.257, 4.382, 0.311], [9.162, 5.32, 6.27], [6.393, 1.05, 6.828], [4.005, 2.568, 6.529], [5.64, 0.695, 0.609], [0.891, 3.807, 2.642], [0.108, 8.897, 6.615], [0.106, 3.903, 7.896], [9.062, 1.842, 7.005], [6.942, 10.029, 3.041], [0.801, 0.56, 7.634], [9.287, 6.983, 7.975], [9.338, 4.037, 4.094], [3.165, 5.041, 2.473], [4.066, 0.91, 8.781], [9.073, 9.759, 9.087], [6.757, 3.971, 5.898], [0.481, 6.623, 2.129], [9.539, 7.971, 0.257], [8.129, 9.727, 5.281], [8.054, 4.005, 8.758], [6.634, 9.01, 10.363], [1.228, 9.728, 0.608], [4.672, 6.178, 6.37], [6.673, 6.47, 8.259], [10.018, 1.225, 3.737], [4.747, 1.233, 4.458], [5.324, 9.058, 5.259], [4.565, 2.834, 2.234], [6.568, 4.808, 3.371], [7.273, 1.563, 9.062], [7.414, 1.718, 4.219], [7.242, 9.091, 7.701], [3.907, 9.037, 0.453], [7.431, 6.178, 0.171], [2.676, 8.069, 6.112], [10.4, 1.51, 10.083], [2.658, 0.01, 5.636], [4.239, 9.745, 2.738], [2.1, 2.567, 8.603], [9.393, 9.284, 2.566], [1.732, 5.781, 5.307], [3.73, 7.193, 3.874], [2.234, 2.045, 3.559], [4.148, 4.385, 4.622], [4.412, 3.306, 10.0], [1.247, 2.547, 5.777], [2.252, 9.212, 8.616], [7.251, 6.904, 5.269]], "Ti": [[6.889, 6.083, 1.919], [3.483, 8.042, 9.456], [6.32, 0.538, 4.94], [9.868, 4.997, 2.544], [7.282, 2.572, 7.422], [5.718, 9.543, 1.649], [7.846, 5.021, 4.919], [0.424, 2.682, 4.142], [3.147, 1.691, 5.183], [3.578, 8.824, 4.489]]}}, "structure_relaxed_by_dft": {"cubic_cell_side_angstrom": 10.411, "positions_angstrom": {"Al": [[5.377, 2.405, 0.736], [9.267, 5.165, 8.191], [2.897, 6.277, 6.678], [3.409, 5.715, 0.761], [0.443, 6.835, 0.336], [4.928, 4.366, 2.976], [8.417, 0.745, 3.101], [2.713, 9.835, 1.704], [0.471, 2.282, 7.338], [4.806, 4.266, 6.326], [3.933, 2.717, 8.324], [1.774, 9.486, 6.879], [0.372, 8.203, 3.043], [2.955, 5.636, 4.083]], "Hf": [[7.94, 8.241, 3.864], [9.036, 10.16, 7.095], [0.111, 6.88, 6.266], [9.695, 10.046, 0.525], [1.671, 4.669, 8.846], [1.964, 0.661, 9.456], [8.6, 2.657, 10.383], [5.863, 10.373, 8.938], [5.995, 4.938, 9.579], [5.954, 7.652, 6.726], [7.982, 7.798, 9.291], [2.58, 2.969, 1.777]], "O": [[8.468, 1.128, 1.356], [5.612, 3.654, 7.945], [6.408, 7.74, 2.395], [2.737, 1.156, 0.948], [4.279, 6.223, 9.607], [1.54, 6.497, 7.799], [9.942, 7.618, 4.469], [4.794, 8.617, 8.232], [1.89, 9.059, 3.126], [3.234, 4.63, 7.528], [10.361, 5.506, 9.715], [5.189, 5.381, 1.313], [8.444, 6.288, 2.994], [6.78, 3.416, 0.537], [9.139, 4.134, 1.222], [2.201, 6.993, 0.189], [2.25, 4.374, 0.318], [9.147, 5.316, 6.269], [6.38, 1.05, 6.82], [4.001, 2.562, 6.518], [5.638, 0.691, 0.601], [0.901, 3.811, 2.652], [0.106, 8.888, 6.604], [0.095, 3.895, 7.89], [9.052, 1.839, 7.004], [6.935, 10.014, 3.038], [0.803, 0.555, 7.622], [9.279, 6.985, 7.961], [9.329, 4.03, 4.09], [3.168, 5.037, 2.467], [4.056, 0.916, 8.766], [9.054, 9.747, 9.073], [6.75, 3.962, 5.895], [0.479, 6.622, 2.13], [9.523, 7.963, 0.263], [8.111, 9.711, 5.283], [8.032, 4.005, 8.739], [6.627, 8.991, 10.353], [1.229, 9.711, 0.606], [4.664, 6.165, 6.365], [6.664, 6.459, 8.243], [9.994, 1.224, 3.733], [4.737, 1.222, 4.451], [5.322, 9.046, 5.245], [4.57, 2.826, 2.233], [6.566, 4.804, 3.372], [7.253, 1.564, 9.053], [7.401, 1.715, 4.205], [7.226, 9.08, 7.695], [3.911, 9.033, 0.443], [7.433, 6.165, 0.166], [2.667, 8.054, 6.111], [10.383, 1.508, 10.06], [2.652, 0.001, 5.619], [4.24, 9.733, 2.73], [2.083, 2.565, 8.598], [9.381, 9.281, 2.562], [1.731, 5.77, 5.298], [3.732, 7.187, 3.882], [2.232, 2.038, 3.555], [4.143, 4.377, 4.612], [4.409, 3.301, 9.989], [1.244, 2.544, 5.775], [2.252, 9.2, 8.601], [7.241, 6.897, 5.267]], "Ti": [[6.897, 6.07, 1.912], [3.479, 8.022, 9.438], [6.31, 0.535, 4.933], [9.862, 4.991, 2.544], [7.259, 2.575, 7.406], [5.721, 9.518, 1.636], [7.842, 5.024, 4.923], [0.424, 2.68, 4.141], [3.14, 1.692, 5.178], [3.575, 8.828, 4.48]]}}, "run_times": ["melt and quench on the learned potential PET-MAD-S 1.6 (with VASP's single points, to correct its pressure), 6 runs (98 to 101 atoms): 7,170 to 9,465 s each on 4 vCPUs (AMD EPYC).", "r²SCAN+rVV10 relaxation in VASP, 6 runs (98 to 101 atoms): 324 to 812 s each on 16 vCPUs (AMD EPYC, Intel Xeon).", "r²SCAN response to a field in VASP, 4 runs (98 to 101 atoms): 1,383 to 2,356 s each on 16 vCPUs (AMD EPYC).", "r²SCAN+rVV10 force constants in VASP, 4 runs (98 to 101 atoms): 525 to 1,514 s each on 16 vCPUs (AMD EPYC, Intel Xeon).", "r²SCAN+rVV10 elastic constants in VASP, 6 runs (98 to 101 atoms): 1,073 to 2,122 s each on 16 vCPUs (AMD EPYC, Intel Xeon).", "HSE06 levels in VASP, 4 runs (98 to 101 atoms): 224 to 459 s each on 16 vCPUs (AMD EPYC).", "r²SCAN optical spectrum in VASP, 4 runs (98 to 101 atoms): 751 to 1,011 s each on 16 vCPUs (AMD EPYC)."]}